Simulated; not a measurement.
{"formula": "Mg3Cu8Ge", "space_group": "R3m", "property": "electric field gradients and quadrupole couplings", "method": {"name": "r²SCAN", "program": "dft", "known_error": "In our tests on 74 crystals, 83 quadrupole couplings of various elements lay typically 10% from the measured ones, and within 25% four times in five, though small ones can be far off."}, "notes": ["The gradients are for atoms at rest. Vzz is the tensor's principal value of largest size. A coupling is the size of eQVzz/h, for the isotope's tabulated quadrupole moment Q (Stone, IAEA, INDC(NDS)-0833, 2021). A site's number counts its element's sites in the structure's order."], "caution": "Some of these results are doubtful; see the notes after them.", "structure": {"cell": {"a": 4.878, "c": 24.053}, "sites": [["Mg", "3a", 0, 0, 0], ["Mg", "3a", 0, 0, 0.1262], ["Mg", "3a", 0, 0, 0.5044], ["Cu", "3a", 0, 0, 0.3144], ["Cu", "3a", 0, 0, 0.8144], ["Cu", "9b", 0.1666, 0.8334, 0.3977], ["Cu", "9b", 0.1668, 0.8332, 0.8974], ["Ge", "3a", 0, 0, 0.628]], "relaxed_in": "r²SCAN", "starting_structure": "a calculated one from the Alexandria database"}, "values": {"sites": {"Mg1": {"Vzz_1e21_V_per_m2": -0.36, "asymmetry": 0.0, "isotope": "25Mg", "quadrupole_coupling_size_MHz": 1.73, "highest_NQR_line_MHz": 0.52}, "Mg2": {"Vzz_1e21_V_per_m2": -0.4, "asymmetry": 0.0, "isotope": "25Mg", "quadrupole_coupling_size_MHz": 1.95, "highest_NQR_line_MHz": 0.585}, "Mg3": {"Vzz_1e21_V_per_m2": null}, "Cu1": {"Vzz_1e21_V_per_m2": -6.58, "asymmetry": 0.0, "Vzz_axis": "along c", "isotope": "63Cu", "quadrupole_coupling_size_MHz": 35.0, "highest_NQR_line_MHz": 17.5}, "Cu2": {"Vzz_1e21_V_per_m2": -7.23, "asymmetry": 0.0, "Vzz_axis": "along c", "isotope": "63Cu", "quadrupole_coupling_size_MHz": 38.4, "highest_NQR_line_MHz": 19.2}, "Cu3": {"Vzz_1e21_V_per_m2": -6.02, "asymmetry": 0.16, "Vzz_axis": "at 37° to its shortest bond (to Cu)", "isotope": "63Cu", "quadrupole_coupling_size_MHz": 32.0, "highest_NQR_line_MHz": 16.1}, "Cu4": {"Vzz_1e21_V_per_m2": -6.8, "asymmetry": 0.03, "Vzz_axis": "at 33° to its shortest bond (to Cu)", "isotope": "63Cu", "quadrupole_coupling_size_MHz": 36.1, "highest_NQR_line_MHz": 18.1}, "Ge": {"Vzz_1e21_V_per_m2": -0.67, "asymmetry": 0.0, "isotope": "73Ge", "quadrupole_coupling_size_MHz": 3.2, "highest_NQR_line_MHz": 0.533}}}, "ground_state": {"method": "r²SCAN", "program": "dft", "energy_above_hull_meV_per_atom": 63, "magnetic_order": "none"}, "notes_on_the_results": {"notes": ["In 10²¹ V/m², Vzz comes out as +0.08 (asymmetry 0.00) at Mg3. That isn't given as a value, since it changes much with the k-points.", "By Löwdin's projections, Cu1's d orbitals hold 9.80 electrons, and dxy + dx²−y² − (dxz + dyz)/2 − dz² is +0.01, with z along the axis of Vzz; Cu2's d orbitals hold 9.82 electrons, and dxy + dx²−y² − (dxz + dyz)/2 − dz² is +0.03, with z along the axis of Vzz; Cu4's d orbitals hold 9.80 electrons, and dxy + dx²−y² − (dxz + dyz)/2 − dz² is +0.01, with z along the axis of Vzz. These counts move charge from anions to cations, so they compare only between sites with like neighbours, and to about 0.03 electron. A positive imbalance makes Vzz more positive, but uneven p orbitals, which aren't counted, often outweigh it.", "At Mg1, Mg2 and Ge, a coarser mesh of k-points may change the gradient by up to a quarter, or by 0.04 × 10²¹ V/m² where it is small."]}, "run_times": {"this_property": ["r²SCAN single point with electric field gradients (12 atoms, 1,323 k-points): 29 s on 16 vCPUs (AMD EPYC).", "r²SCAN single point with electric field gradients (12 atoms, 500 k-points): 59 s on 4 vCPUs (Intel Xeon).", "r²SCAN single point (12 atoms, 500 k-points): 77 s on 4 vCPUs (Intel Xeon).", "Together these used 17 vCPU-minutes."]}}